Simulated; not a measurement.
{"formula": "YNiSb", "space_group": "F-43m", "property": "the band gap as a Kohn–Sham gap plus an explicit derivative discontinuity", "method": {"name": "the GLLB-SC potential, starting from the crystal as relaxed in r²SCAN", "program": "GPAW 26.7.0", "run_in": "GLLB-SC", "in_general": "Kuisma and colleagues' potential (2010) models exact exchange, and jumps when an electron is added. It runs self-consistently on the ground state's structure, in any antiferromagnetic order, without spin–orbit coupling. Against measured gaps (Tran and Blaha's list, 2017), at measured cells, ours err by 0.35 eV without bias for 29 common s–p semiconductors. They average 0.8 eV too high for 19 wide-gap insulators, and 0.9 too low for four copper(I) compounds. GPAW gives the levels and the discontinuity, and our own scripts find the band edges. Any check in JDFTx uses pseudopotentials from an atomic solver of our own, since it can't read GPAW's files."}, "values": {"band_gap_in_GLLB-SC_in_eV": 0.21, "excess_of_the_least_direct_gap_over_the_band_gap_in_GLLB-SC_in_eV": 1.04}, "structure": {"cell": {"a": 6.33}, "sites": [["Y", "4a", 0, 0, 0], ["Ni", "4c", 0.25, 0.25, 0.25], ["Sb", "4b", 0.5, 0.5, 0.5]], "relaxed_in": "r²SCAN", "starting_structure": "a measured one from the Crystallography Open Database"}, "notes_on_the_results": {"notes": ["Band gap in GLLB-SC, by GPAW, on the structure that r²SCAN gave: 0.21 eV, indirect, from Γ to X. The least direct gap is 1.25 eV, at a point near k = (0.13, 0.04, 0.01). Here k is in the reciprocal axes of the conventional cell.", "The Kohn–Sham levels lie 0.15 eV apart, and the derivative discontinuity raises the empty ones by 0.06 eV.", "Band gap in r²SCAN itself, by our DFT code in the ground state: 0.40 eV, indirect, from Γ to X."]}, "run_times": {"this_calculation": ["GPAW, GLLB-SC ground state and band-edge search (3 atoms, 7×7×7 k-mesh): 50 s on 16 vCPUs (Intel Xeon)."]}}